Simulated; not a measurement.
{"formula": "BaTiO3", "space_group": "P4mm", "property": "phonon-limited carrier mobility", "of": {"carriers": "electrons"}, "method": {"name": "An attempt at the iterated Boltzmann equation with all phonons and electron–phonon matrix elements in PBEsol at the structure given, dipoles and quadrupoles included, on bands that our own script fitted to HSE06's, without spin–orbit coupling", "program": "ABINIT 10.8.3, and our DFT code for HSE06's bands", "known_error": "In our tests it found imaginary phonons in several crystals that exist at 300 K, among them halides of silver and thallium, and cubic perovskites."}, "notes": ["In an oxide whose conduction band is made of d states, as this one's may be, the electrons drag a distortion of the lattice along. This calculation leaves that out, and gave two such oxides five and eight times their measured mobilities.", "The remaining notes are on the crystal's structure and ground state.", "The gap in r²SCAN is typically 20 to 30% too narrow, by our tests."], "caution": "Some of these results are doubtful; see the notes after them.", "values": {"drift_mobility_300K_cm2_per_V_s": null}, "structure": {"cell": {"a": 3.972, "c": 4.113}, "sites": [["Ba", "1a", 0, 0, 0], ["Ti", "1b", 0.5, 0.5, 0.4819], ["O", "1b", 0.5, 0.5, 0.0391], ["O", "2c", 0.5, 0, 0.5221]], "relaxed_in": "r²SCAN", "starting_structure": "a measured one from the Crystallography Open Database"}, "measured": ["The measured static permittivity is 56, along c, clamped, at constant strain, at room temperature, by impedance measurement, on a single crystal of one domain (Li et al., Eighth International Meeting on Ferroelectricity, 1993).", "Another published value of the static permittivity is 127, along c, at constant stress, at room temperature, by impedance measurement, on a single crystal of one domain (Li et al., Eighth International Meeting on Ferroelectricity, 1993).", "The measured static permittivity is 1980, in the basal plane, clamped, at constant strain, at room temperature, by impedance measurement, on a single crystal of one domain (Li et al., Eighth International Meeting on Ferroelectricity, 1993).", "Another published value of the static permittivity is 4100, in the basal plane, at constant stress, at room temperature, by impedance measurement, on a single crystal of one domain (Li et al., Eighth International Meeting on Ferroelectricity, 1993).", "A static permittivity can change greatly with temperature where a phonon is soft."], "ground_state": {"method": "r²SCAN", "program": "our DFT code", "energy_above_hull_meV_per_atom": 0, "magnetic_order": "none"}, "notes_on_the_results": {"notes": ["No value is given, since the crystal has imaginary phonons in PBEsol at this structure, which wasn't relaxed in PBEsol. The crystal may distort, or be held by its atoms' own motion, or PBEsol may be wrong at this structure.", "The run's numbers follow all the same, and may be far off. Its mobility at 300 K came out at 16 cm²/(V s) as a mean over directions, with 24 in the basal plane and 2.1 along c. The imaginary phonons, which reach about 13i meV, are left out of the scattering. Real phonons near zero energy scatter too strongly, since nothing here stiffens them as the atoms' own motion would at 300 K.", "The electrons lie in one valley at Γ.", "Averaged over the electrons at 300 K, their conductivity mass is 0.67 mₑ as a mean over directions and their density-of-states mass 1.17 mₑ. The mobility and that conductivity mass imply that they lose their momentum every 6.3 fs.", "With PBEsol's gap widened by 1.46 eV to HSE06's, the electronic permittivity is 5.1 as a mean over directions. The highest phonon has 94 meV.", "With a third as many wavevectors for the carriers, the mobility is 58% higher, so the value isn't converged."]}, "run_times": {"this_property": ["ABINIT, PBEsol search for band valleys with its ground state (5 atoms): 1.9 min on 32 vCPUs (AMD EPYC).", "ABINIT, PBEsol DFPT electron–phonon coupling with its ground state and iterative Boltzmann mobilities, completed despite an imaginary phonon (5 atoms, 4×4×4 q-mesh, k-meshes up to 46×46×18 near the band edge): 53 min on 60 vCPUs (AMD EPYC)."]}}